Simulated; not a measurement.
{"material": "Imm2 Cu₂SnTe₃(010) on Pnma GeSe(001)", "family": "metals on semiconductors and insulators", "design": {"substrate": "GeSe", "film": "Cu2SnTe3", "fit": 1}, "method": "One abrupt interface between two stoichiometric slabs in vacuum, at 0 K, with the film strained to the substrate. Indices are on the axes of each space group's standard setting. Each crystal was relaxed beforehand in r²SCAN+rVV10 in VASP. The learned potential PET-MAD ranked its faces and endings, and with D3 chose the arrangement, and but for magnetic metals and some other magnets set the film's thinning and inner displacements and each slab's far face, which DFT holds as they are. r²SCAN+rVV10 in our DFT code (PAW, 480 eV, dipole correction) relaxed up to 6 Å on each side of the interface, and the same atoms of each slab alone, for up to three pairs of endings. The values are those of the pair with the highest work of separation less the cost of its two cuts, which is the potential's less what the bare slabs gain in DFT. Band edges are those of the unstrained bulk crystals in HSE06, plus any spin–orbit shift from r²SCAN in VASP, lined up by the atoms' potentials in each slab's middle, and followed to the interface along any field there.", "check_against_measurements": {"summary": "The barriers were compared with published measurements on 249 pairs, whatever face was measured and with a pair's two barriers related by its measured gap, and were 0.45 eV off for electrons and 0.53 for holes (root mean square), with the largest misses on wide gaps. Their differences between two substrates under one metal beat predicting none, though for electrons only narrowly without the gaps of over 5 eV, but those between two metals on one substrate didn't: they were 0.44 eV off against 0.38, though 70% of those measured at 0.2 eV or more had the right sign. The works were compared with those of 62 pairs, mostly from liquid drops on ceramics or glass and then raised by 28% (the median by which the solid metals' calculated surface energies exceed their liquids' measured surface tensions), and were 0.76 J/m² too high on average, most of all on nitrides, SiC and diamond, and their differences were worse than predicting none (1.04 against 0.54 J/m²). The dipole is unchecked. Where two metals' barriers were calculated to differ by 0.65 eV or more, the measured difference was typically a third of that, so a ranking of metals is the calculation's, and may not hold in real contacts. The 25 electron barriers that were calculated at 0.6 eV or less, with 1.5 eV or more for holes, were 0.5 eV too low on average. About a fifth of the library was added after this comparison: most of its magnets, ordered alloys and semimetals, every crystal of over 24 atoms, and those with Pr, Nd or a noble gas. Eleven electron barriers with those metals, seven of them Cr's, were then 0.77 eV off, or 0.43 without Cr on BN, which was 2.2 eV too low. Three more were stopped unfinished.", "properties": {"electron barrier": {"bar": "missed, with an error in a change of substrate of 0.63 eV, against a bar of 0.40 and 1.31 for predicting no change", "least_change_taken_as_resolved": "0.65 eV"}, "hole barrier": {"bar": "missed, with an error in a change of substrate of 0.80 eV, against a bar of 0.40 and 1.71 for predicting no change", "least_change_taken_as_resolved": "0.8 eV"}}, "failed": {"a barrier's change between two metals on one substrate": "an error of 0.44 eV, against a bar of 0.40 and 0.38 for predicting no change", "work of separation": "an error in a change of 1.04 J/m², against a bar of 0.45 and 0.54 for predicting no change"}}, "known_limit": "Against measurements of liquid metals on crystals with a gap, this method's works of separation did worse than predicting no change. They are those of ideal, clean faces, and can be many times the measured ones, above all on diamond, SiC and nitrides.", "warnings": ["Nothing tests how far the two crystals would react in time, or whether this interface could be grown. Other faces, endings or oxygen contents can give very different values."], "caution": "Some of these results are doubtful; see the notes after them.", "substrate": {"formula": "GeSe", "space_group": "Pnma", "lattice_lengths_A": [10.904, 3.785, 4.571], "face": "(001)", "cells_in_the_ending": 1, "outer_planes_before_relaxing": "Ge, Se₂ at 1.8 Å, Ge at 2.3 Å", "on_the_relaxed_bare_face": "each element's outermost atom lies at a depth of 0.0 Å for Ge and 1.3 Å for Se", "hse06_gap_eV": 1.33, "r2scan_rvv10_gap_without_spin_orbit_coupling_eV": 1.04, "spin_orbit_coupling_included": true, "bare_ionisation_energy_eV": 4.86, "bare_electron_affinity_eV": 3.53}, "film": {"formula": "Cu2SnTe3", "space_group": "Imm2", "lattice_lengths_A": [4.349, 12.919, 6.039], "face": "(010)", "cells_in_the_ending": 1, "outer_planes_before_relaxing": "CuTe, SnTe at 2.3 Å", "on_the_relaxed_bare_face": "each element's outermost atom lies at a depth of 0.0 Å for Te, 0.7 Å for Cu and 2.3 Å for Sn", "note": "The lattice lengths are the unstrained crystal's, and the bare levels the strained film's.", "bare_work_function_eV": 4.64}, "fit": "3 cells of Cu₂SnTe₃(010) on 2 of GeSe(001), with [10-1] along [010], in 82.6 Å² and 116 atoms; the film is strained by +3.5% and +1.3% in the plane and −1.8% along its normal", "values": {"electron_barrier_eV": 1.13, "hole_barrier_eV": 0.2, "work_of_separation_J_per_m2": 0.31, "shortest_distance_across_A": 2.36, "interface_dipole_eV": -0.01}, "standard_errors": {}, "definitions": {"electron_barrier_eV": "The substrate's conduction edge less the Fermi level.", "hole_barrier_eV": "The Fermi level less the substrate's valence edge.", "work_of_separation_J_per_m2": "The energy to part the interface into two relaxed slabs, with the film still strained.", "shortest_distance_across_A": "The shortest distance between an atom of the substrate and one of the film.", "interface_dipole_eV": "How far joining raises the film's levels against the substrate's, from where a common vacuum level puts them."}, "search": ["the learned potential PET-MAD, with D3's dispersion, relaxed 32 placings, and has a work of separation of 0.33 J/m² for this one", "GeSe ends, before relaxing and in one cell of its face, in Ge, Se₂ at 1.8 Å, Ge at 2.3 Å", "Cu₂SnTe₃ ends, before relaxing and in one cell of its face, in CuTe, SnTe at 2.3 Å"], "other_endings": [], "bonding": "shortest distance across 2.36 Å (Cu–Ge, the film's atom first); contacts within 1.17 times their covalent radii and 0.7 Å of both atoms' shortest: Cu–Ge 1.2 per nm² at 2.36 Å", "structure": {"cell_A": [[7.571, 0.0, 0.0], [0.0, 10.904, 0.0], [0.0, 0.0, 50.4]], "symbols": "Ge Se Se Ge Ge Se Se Ge Ge Se Se Ge Ge Se Se Ge Ge Se Se Ge Ge Se Se Ge Ge Se Se Ge Ge Se Se Ge Ge Se Se Ge Ge Se Se Ge Ge Se Se Ge Ge Se Se Ge Ge Se Se Ge Ge Se Se Ge Ge Se Se Ge Ge Se Se Ge Ge Se Se Ge Ge Se Se Ge Ge Se Se Ge Ge Se Se Ge Te Cu Sn Te Cu Te Te Cu Sn Te Cu Te Te Cu Sn Te Cu Te Te Cu Sn Te Cu Te Te Cu Sn Te Cu Te Te Cu Sn Te Cu Te", "substrate_atoms": 80, "positions_from_the_learned_potential_A": [[2.84, 0.51, 7.22], [0.95, 1.53, 8.58], [2.84, 9.2, 8.5], [0.94, 4.1, 9.05], [0.94, 9.58, 10.18], [2.84, 3.81, 10.72], [0.95, 7.09, 10.8], [2.84, 1.29, 11.37], [2.84, 6.82, 12.49], [0.95, 1.61, 13.05], [2.84, 9.29, 13.16], [0.95, 4.11, 13.64], [0.95, 9.56, 14.86], [2.84, 3.84, 15.34], [0.95, 7.06, 15.44], [2.84, 1.34, 15.92], [2.84, 6.8, 17.15], [0.95, 1.61, 17.63], [2.84, 9.29, 17.73], [0.95, 4.11, 18.21], [0.95, 9.56, 19.43], [2.84, 3.84, 19.91], [0.95, 7.06, 20.01], [2.84, 1.34, 20.49], [2.84, 6.8, 21.72], [0.95, 1.61, 22.2], [2.84, 9.29, 22.3], [0.95, 4.11, 22.78], [0.95, 9.56, 24.0], [2.84, 3.84, 24.48], [0.95, 7.08, 24.53], [2.84, 1.35, 25.14], [2.84, 6.77, 26.27], [0.94, 1.63, 26.85], [2.79, 9.29, 26.91], [0.93, 4.13, 27.42], [0.95, 9.52, 28.65], [2.85, 3.68, 29.06], [0.96, 6.94, 29.16], [3.01, 5.92, 30.12], [6.62, 0.51, 7.22], [4.73, 1.53, 8.58], [6.62, 9.2, 8.5], [4.73, 4.1, 9.05], [4.73, 9.58, 10.18], [6.62, 3.81, 10.72], [4.73, 7.09, 10.8], [6.62, 1.29, 11.37], [6.63, 6.82, 12.49], [4.73, 1.61, 13.05], [6.62, 9.29, 13.16], [4.73, 4.11, 13.64], [4.73, 9.56, 14.86], [6.62, 3.84, 15.34], [4.73, 7.06, 15.44], [6.62, 1.34, 15.92], [6.62, 6.8, 17.15], [4.73, 1.61, 17.63], [6.62, 9.29, 17.73], [4.73, 4.11, 18.21], [4.73, 9.56, 19.43], [6.62, 3.84, 19.91], [4.73, 7.06, 20.01], [6.62, 1.34, 20.49], [6.62, 6.8, 21.72], [4.73, 1.61, 22.2], [6.62, 9.29, 22.3], [4.73, 4.11, 22.78], [4.73, 9.56, 24.0], [6.62, 3.84, 24.48], [4.74, 7.07, 24.59], [6.64, 1.35, 25.13], [6.65, 6.75, 26.25], [4.75, 1.58, 26.84], [6.65, 9.27, 26.94], [4.77, 4.06, 27.4], [4.7, 9.52, 28.58], [6.63, 3.71, 29.14], [4.78, 6.98, 28.79], [6.62, 5.89, 30.49], [7.22, 8.4, 43.18], [1.73, 9.65, 42.46], [6.05, 9.27, 40.85], [5.82, 1.23, 40.84], [4.64, 2.09, 38.68], [7.32, 8.32, 38.55], [6.03, 1.07, 36.73], [5.92, 9.37, 36.65], [2.27, 9.27, 34.55], [7.08, 8.52, 34.47], [5.61, 9.67, 32.77], [3.44, 8.52, 32.19], [2.17, 1.13, 43.18], [4.26, 2.38, 42.46], [1.01, 2.0, 40.85], [0.77, 4.87, 40.84], [7.17, 5.73, 38.68], [2.28, 1.05, 38.55], [1.02, 4.69, 36.82], [0.83, 2.1, 36.7], [4.81, 2.0, 34.38], [2.05, 1.21, 34.57], [0.44, 2.13, 32.87], [5.9, 1.13, 31.98], [4.7, 4.76, 43.18], [6.78, 6.01, 42.46], [3.53, 5.63, 40.85], [3.3, 8.5, 40.84], [2.12, 9.36, 38.68], [4.8, 4.68, 38.55], [3.55, 8.3, 36.8], [3.39, 5.71, 36.65], [7.26, 5.65, 34.59], [4.51, 4.91, 34.43], [3.24, 5.96, 32.47], [1.03, 4.55, 32.44]], "relaxed_positions_A": [[2.84, 0.51, 7.22], [0.95, 1.53, 8.58], [2.84, 9.2, 8.5], [0.94, 4.1, 9.05], [0.94, 9.58, 10.18], [2.84, 3.81, 10.72], [0.95, 7.09, 10.8], [2.84, 1.29, 11.37], [2.84, 6.82, 12.49], [0.95, 1.61, 13.05], [2.84, 9.29, 13.16], [0.95, 4.11, 13.64], [0.95, 9.56, 14.86], [2.84, 3.84, 15.34], [0.95, 7.06, 15.44], [2.84, 1.34, 15.92], [2.84, 6.8, 17.15], [0.95, 1.61, 17.63], [2.84, 9.29, 17.73], [0.95, 4.11, 18.21], [0.95, 9.56, 19.43], [2.84, 3.84, 19.91], [0.95, 7.06, 20.01], [2.84, 1.34, 20.49], [2.84, 6.8, 21.72], [0.95, 1.61, 22.2], [2.84, 9.29, 22.3], [0.95, 4.11, 22.78], [0.95, 9.56, 24.0], [2.84, 3.84, 24.48], [0.96, 7.08, 24.55], [2.84, 1.35, 25.14], [2.84, 6.76, 26.28], [0.94, 1.63, 26.84], [2.8, 9.29, 26.91], [0.94, 4.13, 27.4], [0.96, 9.49, 28.65], [2.87, 3.65, 29.04], [0.99, 6.89, 29.13], [3.07, 5.88, 30.12], [6.62, 0.51, 7.22], [4.73, 1.53, 8.58], [6.62, 9.2, 8.5], [4.73, 4.1, 9.05], [4.73, 9.58, 10.18], [6.62, 3.81, 10.72], [4.73, 7.09, 10.8], [6.62, 1.29, 11.37], [6.63, 6.82, 12.49], [4.73, 1.61, 13.05], [6.62, 9.29, 13.16], [4.73, 4.11, 13.64], [4.73, 9.56, 14.86], [6.62, 3.84, 15.34], [4.73, 7.06, 15.44], [6.62, 1.34, 15.92], [6.62, 6.8, 17.15], [4.73, 1.61, 17.63], [6.62, 9.29, 17.73], [4.73, 4.11, 18.21], [4.73, 9.56, 19.43], [6.62, 3.84, 19.91], [4.73, 7.06, 20.01], [6.62, 1.34, 20.49], [6.62, 6.8, 21.72], [4.73, 1.61, 22.2], [6.62, 9.29, 22.3], [4.73, 4.11, 22.78], [4.73, 9.56, 24.0], [6.62, 3.84, 24.48], [4.74, 7.07, 24.61], [6.64, 1.34, 25.12], [6.66, 6.74, 26.26], [4.76, 1.58, 26.84], [6.67, 9.27, 26.92], [4.8, 4.06, 27.39], [4.73, 9.48, 28.58], [6.66, 3.7, 29.14], [4.81, 6.94, 28.72], [6.61, 5.88, 30.46], [7.18, 8.43, 43.17], [1.7, 9.67, 42.45], [6.02, 9.29, 40.84], [5.79, 1.26, 40.83], [4.61, 2.12, 38.67], [7.29, 8.35, 38.54], [6.01, 1.09, 36.76], [5.9, 9.39, 36.64], [2.23, 9.3, 34.57], [7.04, 8.53, 34.47], [5.53, 9.7, 32.83], [3.4, 8.53, 32.22], [2.14, 1.16, 43.17], [4.22, 2.4, 42.45], [0.97, 2.02, 40.84], [0.74, 4.89, 40.83], [7.13, 5.75, 38.67], [2.24, 1.08, 38.54], [0.99, 4.71, 36.83], [0.81, 2.13, 36.68], [4.76, 2.04, 34.44], [1.99, 1.25, 34.55], [0.42, 2.22, 32.87], [5.89, 1.16, 32.08], [4.66, 4.79, 43.17], [6.75, 6.04, 42.45], [3.5, 5.66, 40.84], [3.26, 8.53, 40.83], [2.09, 9.39, 38.67], [4.77, 4.71, 38.54], [3.53, 8.33, 36.81], [3.36, 5.74, 36.65], [7.2, 5.65, 34.61], [4.42, 4.94, 34.44], [3.21, 5.99, 32.47], [1.01, 4.63, 32.45]], "largest_force_eV_per_A": 0.022}, "notes_on_the_results": {"warnings": ["Cu₂SnTe₃ has few states at its Fermi level, which its faces, strain or doping can therefore move, and it's calculated without spin–orbit coupling.", "The joined cell has rearranged, moving an atom of Ge in GeSe by 1.2 Å, and another search could end elsewhere.", "The calculated cell of GeSe differs in shape from its measured one by over 5%, so the fit and the strains may not be the real crystal's."]}, "run_times": ["structure search with the learned potential PET-MAD and D3 (116 atoms): 226 s on 16 vCPUs (AMD EPYC).", "r²SCAN+rVV10 potentials and edges of a bulk crystal in our DFT code (8 atoms): 7 s on 16 vCPUs (AMD EPYC).", "HSE06 band edges of a bulk crystal in our DFT code (8 atoms): 10 s on 16 vCPUs (AMD EPYC).", "r²SCAN+rVV10 relaxation of a slab in our DFT code, 3 runs (36 to 116 atoms): 43 to 309 s each on 16 vCPUs (AMD EPYC).", "r²SCAN+rVV10 single point of a slab in our DFT code, 2 runs (80 to 116 atoms): 228 to 616 s each on 60 vCPUs (Intel Xeon).", "r²SCAN+rVV10 single point of a slab in our DFT code (36 atoms): 248 s on 16 vCPUs (Intel Xeon)."]}